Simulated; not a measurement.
{"formula": "Cs2SiTe2Se", "space_group": "C2/m", "property": "band gap", "method": {"name": "HSE06, without phonons or spin–orbit coupling, but for the values that name the coupling", "program": "dft", "known_error": "In our tests on 150 semiconductors to which it gave 1 to 4 eV, HSE06 missed the measured gap by 0.3 eV on average, and was up to about 1 eV too narrow in ionic ones."}, "notes": ["The change that spin–orbit coupling makes to the gap is from HSE06 made self-consistent with it.", "In our tests on 16 gaps under 4 eV, HSE06 with the coupling was 0.2 eV narrower than measured on average, and it can be 1 eV narrower in an ionic crystal.", "Coordinates of k are in the reciprocal axes of the conventional cell."], "structure": {"cell": {"a": 14.877, "b": 7.654, "c": 10.807, "beta": 125.78}, "sites": [["Cs", "4i", 0.0831, 0, 0.3466], ["Cs", "4i", 0.2825, 0, 0.172], ["Si", "4i", 0.393, 0, 0.8271], ["Te", "4i", 0.2056, 0, 0.7655], ["Te", "4i", 0.4023, 0, 0.6078], ["Se", "4g", 0, 0.2731, 0]], "relaxed_in": "r²SCAN+rVV10", "starting_structure": "a calculated one from the Open Quantum Materials Database"}, "values": {"band_gap_eV": 2.53, "gap_type": "direct", "valence_top_at": "zone-boundary point k = (1, 0, −0.5)", "conduction_bottom_at": "zone-boundary point k = (1, 0, −0.5)", "least_direct_gap_eV": 2.53, "band_gap_with_spin_orbit_eV": 2.41, "least_direct_gap_with_spin_orbit_eV": 2.41}, "ground_state": {"method": "r²SCAN+rVV10", "program": "dft", "energy_above_hull_meV_per_atom": 1, "band_gap_eV": 2.03, "band_gap_with_spin_orbit_eV": 1.93, "magnetic_order": "none"}, "run_times": {"this_property": ["HSE06 single point with band energies (12 atoms, 3×3×3 k-mesh, bands at 6 k-points): 46 s on 16 vCPUs (Intel Xeon).", "HSE06 single point (12 atoms, 12 k-points): 15 s on 16 vCPUs (Intel Xeon).", "HSE06+SOC single point (12 atoms, 12 k-points): 1.9 min on 16 vCPUs (Intel Xeon).", "Together these used 46 vCPU-minutes."]}}